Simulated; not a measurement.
{"formula": "PbAuF5", "space_group": "C2/c", "property": "effective masses", "method": {"name": "r²SCAN+rVV10 without spin–orbit coupling or phonons, as the bare bands' conductivity masses, averaged over each edge's carriers at 300 K", "program": "The DFT code and BoltzTraP2 26.3.1"}, "notes": ["A carrier's mass is the harmonic mean over directions.", "The distance to the next band is the least at one k-point, among the states within 0.1 eV of the edge.", "Spin–orbit coupling on its heavy atoms can change the masses markedly.", "Coordinates of k are in the reciprocal axes of the conventional cell.", "The remaining notes are on the crystal's structure and ground state.", "In our tests on compounds of Rh, Ir, Pd, Pt or Au with oxygen or a halogen, the gap in r²SCAN+rVV10 was typically 30 to 50% narrower than HSE06's, which may itself be too wide."], "caution": "Some of these results are doubtful; see the notes after them.", "values": {"electron_mass_mₑ": 1.4, "electron_masses_by_direction_mₑ": {"at 11° from [101]": 0.84, "along b": 1.1, "at 19° from [10−1]": 12}, "electron_mass_within_layers_mₑ": 1.6, "electron_density_of_states_mass_mₑ": 2.1, "effective_density_of_conduction_states_at_300_K_per_cm3": 7.5e+19, "conduction_bottom_at": "Γ", "distance_to_the_next_conduction_band_eV": 0.43, "hole_mass_mₑ": 2.3, "hole_masses_by_direction_mₑ": {"at 4° from the normal to the ab plane": 1.1, "along b": 2.9, "at 4° from a": 15}, "hole_mass_within_layers_mₑ": 2.1, "hole_density_of_states_mass_mₑ": 4.9, "effective_density_of_valence_states_at_300_K_per_cm3": 2.7e+20, "valence_top_at": "near k = (0, 0.35, 0)", "distance_to_the_next_valence_band_eV": 0.91}, "structure": {"cell": {"a": 7.277, "b": 10.111, "c": 6.421, "beta": 100.1}, "sites": [["Pb", "4e", 0, 0.3453, 0.25], ["Au", "4a", 0, 0, 0], ["F", "4b", 0, 0.5, 0], ["F", "8f", 0.1813, 0.1225, 0.146], ["F", "8f", 0.1514, 0.149, 0.6162]], "relaxed_in": "r²SCAN+rVV10", "starting_structure": "a calculated one from the Alexandria database"}, "ground_state": {"method": "r²SCAN+rVV10", "program": "dft", "energy_above_hull_meV_per_atom": 41, "magnetic_order": "none"}, "notes_on_the_results": {"notes": ["HSE06 puts the valence top at Γ, so the holes' masses may differ from these.", "The gap of these bands, 1.70 eV, is well under HSE06's with spin–orbit coupling, 2.83, so their edges may be other states than the real ones, or have other shapes."], "on_the_method": {"known_error": "These bands' gap is far from HSE06's, which our tests don't cover, and a light band's mass can then be off by a factor of two or more."}}, "run_times": {"this_property": ["r²SCAN+rVV10 single point with band energies, 5 runs (14 atoms, 45 k-points): from 12 s (bands at 256 k-points) to 41 s (bands at 320 k-points) on 16 vCPUs, summing to 1.9 min.", "r²SCAN+rVV10 single point with band energies (14 atoms, 45 k-points, bands at 1 k-point): 15 s on 4 vCPUs (Intel Xeon).", "BoltzTraP2, band interpolation and Boltzmann transport (14 atoms, 4 bands, 586 irreducible k-points): 6 s on 4 vCPUs (AMD EPYC).", "Together these used 31 vCPU-minutes."]}}